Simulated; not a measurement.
{"formula": "Rb2KCu2Cl7", "space_group": "I4/mmm", "property": "electric field gradients and quadrupole couplings", "method": {"name": "r²SCAN+U+rVV10 (U = 3 eV on Cu)", "program": "dft", "known_error": "In our tests on 74 crystals, none a known magnet or with a U, 83 quadrupole couplings lay typically 10% from the measured ones, but small ones can be far off, and in four salts with nearly degenerate d orbitals Fe's Mössbauer splittings were mostly 1.6 to 3 times too large."}, "notes": ["The gradients are for atoms at rest. Vzz is the tensor's principal value of largest size. A coupling is the size of eQVzz/h, for the isotope's tabulated quadrupole moment Q (Stone, IAEA, INDC(NDS)-0833, 2021). A site's number counts its element's sites in the structure's order.", "The gradients are those of the magnetic state, whose order, uneven filling of the orbitals or slight distortion can give a site a gradient or an asymmetry that the structure's symmetry forbids. Where it makes a site's atoms differ, the largest is given. An NQR line leaves out the hyperfine field of that order, which would split it.", "The remaining notes are on the crystal's structure and ground state.", "r²SCAN+U+rVV10 can choose the wrong magnetic order, or give one to a crystal that really has none."], "caution": "The crystal's structure or ground state is in some doubt; see the notes after the results.", "values": {"sites": {"Rb": {"Vzz_1e21_V_per_m2": -0.39, "asymmetry": 0.0, "isotope": "87Rb", "quadrupole_coupling_size_MHz": 1.27, "highest_NQR_line_MHz": 0.636}, "K": {"Vzz_1e21_V_per_m2": -0.03}, "Cu": {"Vzz_1e21_V_per_m2": 9.46, "asymmetry": 0.0, "Vzz_axis": "along c (towards a neighbouring Cl)", "isotope": "63Cu", "quadrupole_coupling_size_MHz": 50.3, "highest_NQR_line_MHz": 25.2}, "Cl1": {"Vzz_1e21_V_per_m2": 24.5, "asymmetry": 0.0, "isotope": "35Cl", "quadrupole_coupling_size_MHz": 48.4, "highest_NQR_line_MHz": 24.2}, "Cl2": {"Vzz_1e21_V_per_m2": 12.3, "asymmetry": 0.0, "isotope": "35Cl", "quadrupole_coupling_size_MHz": 24.3, "highest_NQR_line_MHz": 12.1}, "Cl3": {"Vzz_1e21_V_per_m2": 17.0, "asymmetry": 0.07, "isotope": "35Cl", "quadrupole_coupling_size_MHz": 33.7, "highest_NQR_line_MHz": 16.9}}}, "structure": {"cell": {"a": 4.902, "c": 24.744}, "sites": [["Rb", "4e", 0, 0, 0.1792], ["K", "2a", 0, 0, 0], ["Cu", "4e", 0, 0, 0.4049], ["Cl", "2b", 0, 0, 0.5], ["Cl", "4e", 0, 0, 0.311], ["Cl", "8g", 0, 0.5, 0.0908]], "relaxed_in": "r²SCAN+U+rVV10 (U = 3 eV on Cu)", "starting_structure": "a calculated one from the Alexandria database"}, "ground_state": {"method": "r²SCAN+U+rVV10", "program": "dft", "energy_above_hull_meV_per_atom": 37, "magnetic_order": "antiferromagnetic"}, "notes_on_the_results": {"notes": ["By Löwdin's projections, Cu's d orbitals hold 9.50 electrons, and dxy + dx²−y² − (dxz + dyz)/2 − dz² is +0.27, with z along the axis of Vzz. These counts move charge from anions to cations, so they compare only between sites with like neighbours, and to about 0.03 electron. A positive imbalance makes Vzz more positive, but uneven p orbitals, which aren't counted, often outweigh it.", "At Rb, K, Cl1, Cl2 and Cl3, a coarser mesh of k-points may change the gradient by up to a quarter, or by 0.04 × 10²¹ V/m² where it is small.", "At K the asymmetry comes out as 0.00, and 39K's coupling and highest NQR line as 0.048 and 0.024 MHz. Only Vzz is given as a value, and it shows only that the gradient is near zero, since in a metal so small a one may be mostly the k-mesh's noise.", "The remaining notes are on the crystal's structure and ground state.", "The electrons with a U may settle in several states, and this is the lowest that a search found in this cell.", "The crystal comes out as a metal with its U, which suits insulators: a U favours moments, and an order of charges or orbitals that would open a gap can be missed."]}, "run_times": {"this_property": ["r²SCAN+U+rVV10 single point with electric field gradients, 2 runs (12 atoms, spin-polarised): 75 s (288 k-points) and 1.8 min (675 k-points) on 16 vCPUs (Intel Xeon).", "r²SCAN+U+rVV10 single point (12 atoms, 288 k-points, spin-polarised): 80 s on 16 vCPUs (Intel Xeon).", "Together these used 70 vCPU-minutes."]}}